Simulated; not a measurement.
{"formula": "Cs3ScV2O8", "space_group": "P-3m1", "property": "band gap", "method": {"name": "HSE06, without phonons or spin–orbit coupling, but for the values that name the coupling", "program": "dft"}, "notes": ["HSE06's band edges were sought on its k-mesh, at points where the ground state's bands lie at or near their edges, and where its own levels pointed to a narrower gap. So a place that symmetry doesn't fix is usually taken from those bands, and is only rough.", "Coordinates of k are in the reciprocal axes of the conventional cell."], "structure": {"cell": {"a": 5.914, "c": 8.339}, "sites": [["Cs", "1a", 0, 0, 0], ["Cs", "2d", "1/3", "2/3", 0.2577], ["Sc", "1b", 0, 0, 0.5], ["V", "2d", "1/3", "2/3", 0.7058], ["O", "2d", "1/3", "2/3", 0.9055], ["O", "6i", 0.1721, 0.8279, 0.6426]], "relaxed_in": "r²SCAN", "starting_structure": "a calculated one, made by putting other elements into a structure from the Materials Project or the Crystallography Open Database and relaxing it with the learned potential PET-OMat"}, "values": {"band_gap_eV": 4.7, "gap_type": "indirect", "valence_top_at": "near k = (0.27, 0, 0.3)", "conduction_bottom_at": "Γ", "least_direct_gap_eV": 4.8, "least_direct_gap_at": "Γ", "band_gap_with_spin_orbit_eV": 4.69}, "ground_state": {"method": "r²SCAN", "program": "dft", "energy_above_hull_meV_per_atom": 0, "band_gap_eV": 3.54, "magnetic_order": "none"}, "notes_on_the_results": {"notes": ["The gap with spin–orbit coupling is HSE06's, less the 0.01 eV that the coupling takes from the gap in r²SCAN on this structure."], "on_the_method": {"known_error": "In our tests on 35 oxides of early transition metals to which it gave over 4 eV, HSE06's gap was always wider than the measured one, mostly an edge of absorption, by 1.0 eV on average."}}, "run_times": {"this_property": ["HSE06 single point with band energies (14 atoms, 36 k-points, bands at 5 k-points): 27 s on 16 vCPUs (Intel Xeon).", "r²SCAN+SOC single point with band energies (14 atoms, 36 k-points, with a search for the band edges over many further k-points): 9 s on 16 vCPUs (Intel Xeon).", "Together these used 9.6 vCPU-minutes.", "Of these, the runs added for a study of the band edges with spin–orbit coupling (methods run: r²SCAN+SOC) used 2.4 vCPU-minutes.", "A calculation may also rest on runs that weren't added for it."]}}